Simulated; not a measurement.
{"formula": "Y2MgS4", "space_group": "Fd-3m", "property": "spin–orbit splittings at the band edges", "method": {"name": "r²SCAN with spin–orbit coupling", "program": "dft", "known_error": "In our tests on 11 semiconductors with no atom heavier than tellurium, r²SCAN's split-off energies were typically 5% under the measured ones (in Carrier and Wei, arXiv:cond-mat/0403409), while its gaps are usually too narrow, and its spin splittings have had only one test against measurement (Sakano et al., arXiv:1205.3005)."}, "notes": ["The bands, and so the gap, were made self-consistent with spin–orbit coupling, with no atom moved.", "The crystal has an inversion, which with time reversal keeps every level twofold, so no band's spins are split.", "The remaining notes are on the crystal's structure and ground state.", "The gap in r²SCAN is typically 20 to 30% too narrow, by our tests."], "values": {"r²SCAN_gap_without_the_coupling_eV": 2.27, "r²SCAN_gap_with_the_coupling_eV": 2.24, "valence_top_at": "Γ", "conduction_bottom_at": "Γ", "valence_split_off_energy_eV": 0.094, "valence_spin_splitting_meV": 0, "valence_spin_splitting_coefficient_α_eV_Å": 0, "conduction_spin_splitting_meV": 0, "conduction_spin_splitting_coefficient_α_eV_Å": 0}, "measured": ["Measured on MgY2S4 (monoclinic): band gap 2.38 eV.", "Measured on MgY2S4 (phase not stated): band gap 2.38 eV (monoclinic)."], "structure": {"origin_choice": 2, "cell": {"a": 11.141}, "sites": [["Y", "16c", 0, 0, 0], ["Mg", "8b", 0.375, 0.375, 0.375], ["S", "32e", 0.2456, 0.2456, 0.2456]], "relaxed_in": "r²SCAN", "starting_structure": "a calculated one from the Materials Project"}, "ground_state": {"method": "r²SCAN", "program": "dft", "energy_above_hull_meV_per_atom": 11, "magnetic_order": "none"}, "notes_on_the_results": {"notes": ["Without the coupling, the valence edge at Γ is a threefold level. With it, the edge there is fourfold, counting spins, and a twofold level lies 94 meV lower, which is the split-off energy.", "Without the coupling, the conduction edge isn't a threefold level that lies clear of the other bands, so it gets no split-off energy."]}, "run_times": {"this_property": ["r²SCAN+SOC single point with band energies (14 atoms, 3×3×3 k-mesh, with a search for the band edges over many further k-points): 8 s on 16 vCPUs (AMD EPYC)."]}}